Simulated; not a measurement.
{"formula": "LaY4Mg", "space_group": "P4/mmm", "property": "optical response and colour of a metal", "method": {"name": "r²SCAN", "program": "dft", "known_error": "In our tests on 21 metals, its reflectance near 633 nm missed the measured one by 4 percentage points in the median, but by 19 to 28 in copper, TiN and AuAl₂, and in an earlier test by 38 in VN."}, "notes": ["The spectrum is that of independent particles, without local fields or spin–orbit coupling. The free electrons' damping isn't calculated, but taken as 0.1 eV. The transitions between bands are smeared by 0.1 eV, and their lifetimes, which would smooth peaks and dips, are left out.", "A reflectance is a flat surface's at normal incidence, and the colour is that of its mirror reflection in daylight. They and ε are means over polarisations. The film is free-standing and has that mean ε, and the sunlight is AM1.5G. The sphere is far smaller than the wavelength, and a value for a range is a mean over photon energy. The dip is the lowest clear local minimum from 390 to 750 nm, and its place is only rough.", "These are the figures of the magnetic order that is given, and can change much with that order. The plasma energy and colour can be far off if the moments are false. r²SCAN misplaces the f levels of La, so the transitions from or to them are unreliable.", "The lowest plasmon is taken as the first energy at which ε₁ rises through zero with an ε₂ under 2, or under 5 if that zero is sharp. The strongest peak of energy loss can lie far higher. Over 8 eV ε₁ often grazes zero, so the plasmon can be many eV wide, and another zero could have counted. Its energy hasn't been tested against measurement.", "The remaining notes are on the crystal's structure and ground state.", "r²SCAN can give a metal moments that are too large, or that the real one lacks, and can choose the wrong order."], "values": {"unscreened_plasma_energy_of_free_electrons_eV": 2.59, "least_unscreened_plasma_energy_over_polarisations_eV": 1.37, "polarisation_of_plasmon_and_onset": "across c", "lowest_plasmon_eV": 11.23, "interband_onset_eV": null, "reflectance_percent": {"450 nm": 56, "550 nm": 54, "633 nm": 54, "650 nm": 54}, "permittivity_at_633_nm": {"ε1": -1.4, "ε2": 18}, "dip_in_reflectance": {"wavelength_nm": 570, "reflectance_percent": 53}, "interband_ε2": {"0.5 eV": 37, "0.75 eV": 30, "1 eV": 31, "1.25 eV": 30, "1.5 eV": 21, "2 eV": 17, "3 eV": 9.9, "5 eV": 3.3}, "plasmonic_quality_−ε1/ε2_at_633_nm": 0.08, "colour_CIELAB": {"L*": 78, "a*": 1, "b*": -2, "C*": 2}, "sunlight_absorbed_by_an_opaque_piece_percent": 43, "daylight_through_a_10_nm_film_percent": 26, "width_of_hyperbolic_range_eV": 0.0, "absorption_of_a_small_sphere_in_water_um2_per_um3": {"400 to 700 nm": 19, "700 to 1350 nm": 5.8}, "mean_interband_ε2_from_800_to_2500_nm": 29}, "structure": {"cell": {"a": 3.77, "c": 13.674}, "sites": [["La", "1a", 0, 0, 0], ["Y", "2g", 0, 0, 0.3558], ["Y", "2h", 0.5, 0.5, 0.1816], ["Mg", "1d", 0.5, 0.5, 0.5]], "relaxed_in": "r²SCAN", "starting_structure": "a calculated one from the Alexandria database"}, "ground_state": {"method": "r²SCAN", "program": "dft", "energy_above_hull_meV_per_atom": 24, "magnetic_order": "antiferromagnetic"}, "notes_on_the_results": {"notes": ["The free electrons' plasma energy is 2.59 eV (3.0 across c and 1.4 along c). The plasmon is given for light polarised across c, where the crystal conducts best. That polarisation's ε₁ first rises through zero at 0.80 eV, but with an ε₂ of 30 that is too damped to count as a plasmon. The lowest zero that is sharp, or has little loss, is the plasmon at 11.23 eV.", "For light polarised across c, the ε₂ of the transitions between bands is already over 1 at 0.3 eV, the lowest energy that is looked at, so no onset is given. A clear window, in which it stays under 1 just above the plasmon, is looked for only where the plasmon lies under 5 eV.", "At 633 nm, by axis, ε is −2.5 + 16i across c and 0.77 + 20i along c.", "Between 0.5 and 5 eV, a small sphere of it in water absorbs with its most prominent peak at 4.74 eV, where its cross-section for each volume is 133 μm² per μm³ and ε is −2.4 + 3.2i. The sphere's plasmon needs ε₁ near −3.5 and a small ε₂.", "From 1.42 eV to 2.04 eV, ε₁ is negative for one polarisation and positive for another, and that is the widest of several such stretches. But to count as hyperbolic it has to be larger in size than ε₂ in both, and no such range is 0.05 eV wide. Within that stretch it comes nearest at 1.68 eV, where ε is −3.2 + 20i across c and 2.9 + 20i along c."]}, "run_times": {"this_property": ["r²SCAN single point with independent-particle optics (6 atoms, 484 k-points, 242-point k-mesh for the optics, 120 bands, k·p interpolation between the k-points, spin-polarised): 2.6 min on 4 vCPUs (Intel Xeon)."]}}